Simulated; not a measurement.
{"formula": "BaCaV2O7", "space_group": "Pnma", "property": "a calculation that gave no result", "of": {"calculation": "a search for hops in a learned potential", "settings": {"ion": "O", "by": "vacancy"}}, "method": {"name": "a search for hops in a learned potential, for the crystal as relaxed in r²SCAN", "program": "UPET 0.3.1, and the DFT code"}, "notes": ["The remaining notes are on the crystal's structure and ground state.", "In our tests on thirteen oxides of pentavalent V, the gap in r²SCAN was from 13% narrower than the measured one to 30% wider, and more often wider."], "structure": {"cell": {"a": 15.481, "b": 5.786, "c": 7.418}, "sites": [["Ba", "4c", 0.2131, 0.25, 0.1376], ["Ca", "4c", 0.4463, 0.25, 0.3854], ["V", "4c", 0.1436, 0.25, 0.6615], ["V", "4c", 0.441, 0.25, 0.8051], ["O", "4c", 0.0369, 0.25, 0.559], ["O", "4c", 0.2237, 0.25, 0.5135], ["O", "4c", 0.3522, 0.25, 0.9261], ["O", "8d", 0.0587, 0.5197, 0.1596], ["O", "8d", 0.1545, 0.0164, 0.7969]], "relaxed_in": "r²SCAN", "starting_structure": "a calculated one from the Materials Project"}, "ground_state": {"method": "r²SCAN", "program": "dft", "energy_above_hull_meV_per_atom": 0, "magnetic_order": "none"}, "notes_on_the_results": {"notes": ["No barrier is given for O by vacancies, since the search in the learned potential failed to reach the saddle of a hop that may decide the barrier, and a second search, in PET-OMat, gave no sound path either. So DFT had no sound path to calculate. The search ran in the learned potential PET-MAD, in a supercell of 88 atoms that repeats every 9.4 Å, with the crystal's lattice held. The vacancy and its saddles were then relaxed again in a cell of 264 atoms (14.8 Å), whose energies are given. The potential has no notion of charge. The vacancy can rest in several forms. The lowest turned up only along one of the paths, and is split, with one O between two empty sites, O3 and O5, that lie 4.92 Å apart (that O has 2 V at 1.82 Å). Another, which is 0.01 eV lower, is at O5. Another, which is 0.01 eV higher, is at O2. Another, which is 1.90 eV higher, is at O3. Another, which is 2.34 eV higher, is at O4. Those heights are against the first, which is the lowest in the cell of 88 atoms, but not in a larger one. Energies are counted from the vacancy's lowest form. The vacancy's lowest hops are one from O5 to O3, of 3.15 Å, with its saddle at 1.36 eV in the smaller cell; one from O2 to O3, of 3.19 Å, at 1.49 eV in the smaller cell; one from O2 to O3, of 3.65 Å in the ac plane, at 1.72 eV in the smaller cell; one from O5 to O4, in which 2 atoms move together, by 2.88 and 2.87 Å, at 1.97 eV in the smaller cell; one from O2 to O4, of 3.78 Å, at 2.34 eV in the smaller cell. A saddle that is given only for the smaller cell couldn't be followed into the larger. Of 31 candidate hops, 12 were followed to a saddle, and 1 of those proved to be several hops in a row. As the potential relaxes them, without DFT, the hops that it followed to a saddle cross the crystal along b at 1.49 eV, which is at best an upper limit. That figure doesn't count as a value. Halfway along, and roughly relaxed by the potential in the smaller cell, 2 hops whose saddles weren't reached lie at 0.51 eV (though its saddle is probably over 1.13) and 1.32 eV. The search broke down there, so that is no result. The search was then repeated with PET-OMat as the potential. As the potential relaxes them, without DFT, the hops that it followed to a saddle cross the crystal along b at 0.53 eV, which fails a check and may be far off. That figure doesn't count as a value. Halfway along, and roughly relaxed by the potential in the smaller cell, 3 hops whose saddles weren't reached lie at 0.41 eV, 0.46 eV and 0.63 eV. The search broke down there, so that is no result. Every barrier, place, length and energy here, but the perfect crystal's, comes from structures that the learned potential relaxed and DFT didn't. Fixed settings of the search for hops, unless a run says otherwise: BFGS relaxes the defect's forms to 0.015 eV/Å or for 150 steps, whichever comes first. Each hop is first relaxed halfway along, in up to 5 of the roomiest ways past the atoms in between. Only hops that may bear on a barrier, and a few more, get a band, by one of those ways. Another way gets one only if its middle lies below that band's top, so a lower way can be missed. A band starts with 5 to 9 images between its ends, and has springs of 1 eV/Å² and the improved tangent. FIRE moves it to 0.3 eV/Å or for 25 steps, and then, with its top image climbing and looser limits for the others, to 0.04 eV/Å or for 80 steps. A band that passes a resting place is split there. A top image that hasn't settled is then moved on its own, by BFGS. A hop is given up if its ends relax to other places, if over 0.12 eV/Å is left on its top image, or if an atom jumps over 2.2 Å between images. In a larger cell BFGS relaxes each form and saddle to 0.01 eV/Å or for 110 steps, with a saddle kept from moving along its unstable mode, or along its band if none is found. It counts as lost there if its fastest atom's distance to one of its 4 nearest neighbours changes by over 0.3 Å. Any band still running 120 minutes into the search is stopped, and so is any relaxation at 180 minutes. Fixed settings of the denser bands in PET-MAD: up to 12 hops that still have no saddle, and may decide the easiest path or the barrier that was asked for, get such bands from two starts, and keep the lower. Those have 7 to 35 images between their ends, whatever number the run has set, and springs of 5 eV/Å². FIRE moves them whole for up to 250 steps, and only then do their top images climb, by BFGS. They are given up 220 minutes into the search, and in this potential the search's other two limits on time are 180 minutes longer than usual. Within one search, any second potential only recalculates the energies, with no atom moved, and its figures aren't given here."]}, "run_times": {"this_calculation": ["The learned potential PET-MAD, relaxations and nudged elastic bands for a vacancy's hops, then single points of the smaller cell in PET-OMat (87 atoms, at least 12 paths, minima and saddles relaxed again with 263 atoms): 4.7 h on 16 vCPUs (AMD EPYC).", "The learned potential PET-OMat, relaxations and nudged elastic bands for a vacancy's hops, then single points of the smaller cell in PET-MAD (87 atoms, at least 17 paths, minima and saddles relaxed again with 263 atoms): 4.3 h on 16 vCPUs (AMD EPYC).", "Together these used 145 vCPU-hours."]}}